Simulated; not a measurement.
{"formula": "Ba3Nb2S9", "space_group": "P2_1/c", "property": "spin–orbit splittings at the band edges", "method": {"name": "r²SCAN with spin–orbit coupling", "program": "dft", "known_error": "In our tests on 11 semiconductors with no atom heavier than tellurium, r²SCAN's split-off energies were typically 5% under the measured ones (in Carrier and Wei, arXiv:cond-mat/0403409), while its gaps are usually too narrow, and its spin splittings have had only one test against measurement (Sakano et al., arXiv:1205.3005)."}, "notes": ["The bands, and so the gap, were made self-consistent with spin–orbit coupling, with no atom moved.", "The crystal has an inversion, which with time reversal keeps every level twofold, so no band's spins are split.", "The remaining notes are on the crystal's structure and ground state.", "The gap in r²SCAN+rVV10 is typically 20 to 30% too narrow, by our tests."], "values": {"r²SCAN_gap_without_the_coupling_eV": 1.74, "r²SCAN_gap_with_the_coupling_eV": 1.74, "valence_top_at": "Γ", "conduction_bottom_at": "Γ", "valence_spin_splitting_meV": 0, "valence_spin_splitting_coefficient_α_eV_Å": 0, "conduction_spin_splitting_meV": 0, "conduction_spin_splitting_coefficient_α_eV_Å": 0}, "structure": {"cell": {"a": 7.088, "b": 11.865, "c": 16.986, "beta": 97.5}, "sites": [["Ba", "4e", 0.2399, 0.0638, 0.4186], ["Ba", "4e", 0.2371, 0.7466, 0.7454], ["Ba", "4e", 0.2391, 0.0903, 0.0878], ["Nb", "4e", 0.2159, 0.0575, 0.8537], ["Nb", "4e", 0.2734, 0.0744, 0.654], ["S", "4e", 0.0073, 0.021, 0.2447], ["S", "4e", -0.0064, 0.6569, 0.5795], ["S", "4e", 0.0079, 0.1886, 0.6172], ["S", "4e", 0.204, 0.5807, 0.0761], ["S", "4e", 0.2744, 0.2347, 0.7695], ["S", "4e", 0.3152, 0.5788, 0.4419], ["S", "4e", 0.461, 0.2105, 0.8761], ["S", "4e", 0.4791, 0.5126, 0.2608], ["S", "4e", 0.4902, 0.1625, 0.586]], "relaxed_in": "r²SCAN+rVV10", "starting_structure": "a guess, made by putting other elements into another crystal's structure, and relaxing or resizing it with learned potentials"}, "ground_state": {"method": "r²SCAN+rVV10", "program": "dft", "energy_above_hull_meV_per_atom": 0, "magnetic_order": "none"}, "notes_on_the_results": {"notes": ["Without the coupling, neither edge is a threefold level that lies clear of the other bands, so no split-off energy is given."]}, "run_times": {"this_property": ["r²SCAN single point, 2 runs (56 atoms): 13 s (8 k-points) and 30 s (36 k-points) on 16 vCPUs (AMD EPYC).", "r²SCAN single point with band energies, 2 runs (56 atoms, 8 k-points): 16 s (bands at 5 k-points) and 40 s (bands at 33 k-points) on 16 vCPUs (AMD EPYC).", "r²SCAN+SOC single point with band energies (56 atoms, 8 k-points, with a search for the band edges over many further k-points): 87 s on 16 vCPUs (AMD EPYC).", "Together these used 50 vCPU-minutes."]}}